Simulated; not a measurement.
{"material": "amorphous Ge₀.₈Mg₀.₂O₁.₈ on GaN", "family": "amorphous insulators on GaN and silicon carbide", "design": {"channel": "GaN", "host": "Ge", "guest": "Mg", "share": 0.2, "nitrogen": 0}, "what": "one periodic stack of amorphous Ge₀.₈Mg₀.₂O₁.₈ and GaN(0001), with two interfaces", "formula": "Ga120Mg9Ge36H18N120O90", "method": "Quenched from the melt with the learned potential PET-MAD, and partly relaxed in r²SCAN with the channel's inner planes held. The barriers use this stack's line-up, HSE06 edges for the channel, and dielectric-dependent PBE0 edges for the vibrating glass. The channel is two mirrored halves, whose backs are capped with hydrogen and face each other across a gap.", "check_against_measurements": {"summary": "Barriers for holes were compared with 18 photoemission values from three groups, mostly of simple oxides on GaN. A change of insulator within one group's values was 0.63 eV off, against 1.03 eV for predicting no change, but among the metal oxides alone it was hardly better than predicting no change. Barriers for electrons failed the same check (1.6 eV off, no better than no change), and oxynitrides, the interface's own dipole and the other properties are unchecked.", "properties": {"barrier for holes": {"bar": "missed, with an error in a change of 0.63 eV, where 0.5 was allowed and predicting no change gives 1.03", "least_change_taken_as_resolved": "0.65 eV"}}, "failed": {"barrier for electrons": "an error in a change of 1.63 eV, against a bar of 0.50 and 1.60 for predicting no change"}}, "known_limit": "Against 12 measured cases on GaN and SiC, ten of this method's conduction edges were within about 0.8 eV, as often high as low. MgO's was about 3 eV too low, and that of an oxide of Al and Ti 1.5 eV too high. So a change in the barrier for electrons between insulators was no better than predicting none.", "caveats": ["By our own rule, a cell is partly crystallised if its cations' strongest Bragg peak is over half a perfect crystal's. Glassy ones have 0.15 to 0.4 of it, and some lie between.", "The hybrid's gaps of these glasses can miss those of real films by about 2 eV either way. Silica's is 9.9 eV against a measured 8.9 (Afanas'ev and Stesmans, 2000), and MgO's barriers on GaN are 2.3 eV for holes and 0.1 for electrons, against a measured 1.2 and 2.8 (Supardan and colleagues, 2019)."], "quench_ps": 13.8, "partly_crystallised": false, "strongest_bragg_peak_of_the_cations": 0.174, "barriers_ev": {"electrons": 1.361, "holes": 1.571}, "r2scan_gap_at_one_k_point_ev": 2.393, "largest_force_left_ev_angstrom": 0.117, "structure_from_learned_potential": {"lattice_angstrom": [[9.567, 5.524, 0.0], [-9.567, 5.524, 0.0], [0.0, 0.0, 47.632]], "sites_fractional": [["Ga", 0.0062, 0.5039, 0.5902], ["Ga", 0.1527, 0.8224, 0.587], ["Ga", 0.9971, 0.9967, 0.5876], ["Ga", 0.1686, 0.3302, 0.5878], ["Ga", 0.3313, 0.6712, 0.5907], ["Ga", 0.3349, 0.166, 0.5874], ["Ga", 0.5171, 0.5044, 0.5886], ["Ga", 0.6671, 0.837, 0.5895], ["Ga", 0.5012, 0.9987, 0.5899], ["Ga", 0.6691, 0.3329, 0.5908], ["Ga", 0.824, 0.659, 0.589], ["Ga", 0.836, 0.1691, 0.5878], ["N", 0.1681, 0.6629, 0.5737], ["N", 0.3291, 0.9934, 0.5769], ["N", 0.1667, 0.1646, 0.5742], ["N", 0.341, 0.5019, 0.5794], ["N", 0.4997, 0.8324, 0.576], ["N", 0.5045, 0.3334, 0.5756], ["N", 0.668, 0.6739, 0.5739], ["N", 0.8333, 0.0026, 0.5755], ["N", 0.6679, 0.1675, 0.5754], ["N", 0.8359, 0.4982, 0.5768], ["N", 0.9888, 0.8276, 0.5745], ["N", 0.0036, 0.3337, 0.5752], ["Ga", 0.1668, 0.6654, 0.534], ["Ga", 0.3332, 0.9986, 0.535], ["Ga", 0.1664, 0.1664, 0.5339], ["Ga", 0.3348, 0.5012, 0.5356], ["Ga", 0.5, 0.8331, 0.5351], ["Ga", 0.5013, 0.3336, 0.5345], ["Ga", 0.6674, 0.6683, 0.5338], ["Ga", 0.833, 0.0002, 0.5345], ["Ga", 0.6668, 0.167, 0.5347], ["Ga", 0.8341, 0.4996, 0.5353], ["Ga", 0.998, 0.8322, 0.534], ["Ga", 0.0001, 0.3336, 0.5345], ["N", 0.0, 0.5, 0.5211], ["N", 0.1667, 0.8333, 0.5211], ["N", 0.0, 0.0, 0.5211], ["N", 0.1667, 0.3333, 0.5211], ["N", 0.3333, 0.6667, 0.5211], ["N", 0.3333, 0.1667, 0.5211], ["N", 0.5, 0.5, 0.5211], ["N", 0.6667, 0.8333, 0.5211], ["N", 0.5, 0.0, 0.5211], ["N", 0.6667, 0.3333, 0.5211], ["N", 0.8333, 0.6667, 0.5211], ["N", 0.8333, 0.1667, 0.5211], ["Ga", 0.0, 0.5, 0.48], ["Ga", 0.1667, 0.8333, 0.48], ["Ga", 0.0, 0.0, 0.48], ["Ga", 0.1667, 0.3333, 0.48], ["Ga", 0.3333, 0.6667, 0.48], ["Ga", 0.3333, 0.1667, 0.48], ["Ga", 0.5, 0.5, 0.48], ["Ga", 0.6667, 0.8333, 0.48], ["Ga", 0.5, 0.0, 0.48], ["Ga", 0.6667, 0.3333, 0.48], ["Ga", 0.8333, 0.6667, 0.48], ["Ga", 0.8333, 0.1667, 0.48], ["N", 0.1667, 0.6667, 0.4666], ["N", 0.3333, 1.0, 0.4666], ["N", 0.1667, 0.1667, 0.4666], ["N", 0.3333, 0.5, 0.4666], ["N", 0.5, 0.8333, 0.4666], ["N", 0.5, 0.3333, 0.4666], ["N", 0.6667, 0.6667, 0.4666], ["N", 0.8333, 1.0, 0.4666], ["N", 0.6667, 0.1667, 0.4666], ["N", 0.8333, 0.5, 0.4666], ["N", 0.0, 0.8333, 0.4666], ["N", 1.0, 0.3333, 0.4666], ["Ga", 0.1667, 0.6667, 0.4255], ["Ga", 0.3333, 1.0, 0.4255], ["Ga", 0.1667, 0.1667, 0.4255], ["Ga", 0.3333, 0.5, 0.4255], ["Ga", 0.5, 0.8333, 0.4255], ["Ga", 0.5, 0.3333, 0.4255], ["Ga", 0.6667, 0.6667, 0.4255], ["Ga", 0.8333, 1.0, 0.4255], ["Ga", 0.6667, 0.1667, 0.4255], ["Ga", 0.8333, 0.5, 0.4255], ["Ga", 0.0, 0.8333, 0.4255], ["Ga", 1.0, 0.3333, 0.4255], ["N", 0.0, 0.5, 0.412], ["N", 0.1667, 0.8333, 0.412], ["N", 0.0, 0.0, 0.412], ["N", 0.1667, 0.3333, 0.412], ["N", 0.3333, 0.6667, 0.412], ["N", 0.3333, 0.1667, 0.412], ["N", 0.5, 0.5, 0.412], ["N", 0.6667, 0.8333, 0.412], ["N", 0.5, 0.0, 0.412], ["N", 0.6667, 0.3333, 0.412], ["N", 0.8333, 0.6667, 0.412], ["N", 0.8333, 0.1667, 0.412], ["Ga", 0.0, 0.5, 0.3709], ["Ga", 0.1667, 0.8333, 0.3709], ["Ga", 0.0, 0.0, 0.3709], ["Ga", 0.1667, 0.3333, 0.3709], ["Ga", 0.3333, 0.6667, 0.3709], ["Ga", 0.3333, 0.1667, 0.3709], ["Ga", 0.5, 0.5, 0.3709], ["Ga", 0.6667, 0.8333, 0.3709], ["Ga", 0.5, 0.0, 0.3709], ["Ga", 0.6667, 0.3333, 0.3709], ["Ga", 0.8333, 0.6667, 0.3709], ["Ga", 0.8333, 0.1667, 0.3709], ["N", 0.1667, 0.6667, 0.3575], ["N", 0.3333, 1.0, 0.3575], ["N", 0.1667, 0.1667, 0.3575], ["N", 0.3333, 0.5, 0.3575], ["N", 0.5, 0.8333, 0.3575], ["N", 0.5, 0.3333, 0.3575], ["N", 0.6667, 0.6667, 0.3575], ["N", 0.8333, 1.0, 0.3575], ["N", 0.6667, 0.1667, 0.3575], ["N", 0.8333, 0.5, 0.3575], ["N", 0.0, 0.8333, 0.3575], ["N", 1.0, 0.3333, 0.3575], ["H", 0.3333, 1.0, 0.3361], ["H", 0.1667, 0.1667, 0.3361], ["H", 0.3333, 0.5, 0.3361], ["H", 0.5, 0.8333, 0.3361], ["H", 0.6667, 0.6667, 0.3361], ["H", 0.6667, 0.1667, 0.3361], ["H", 0.8333, 0.5, 0.3361], ["H", 0.0, 0.8333, 0.3361], ["H", 1.0, 0.3333, 0.3361], ["Ga", 0.0026, 0.5014, 0.0017], ["Ga", 0.1683, 0.8328, 0.0009], ["Ga", 0.0017, 0.0018, 0.0005], ["Ga", 0.1714, 0.3358, 0.001], ["Ga", 0.3323, 0.6658, 0.0018], ["Ga", 0.3347, 0.1675, 0.0025], ["Ga", 0.5025, 0.502, 0.0003], ["Ga", 0.6714, 0.8381, 0.9981], ["Ga", 0.4998, 0.004, 0.9972], ["Ga", 0.6643, 0.3351, 0.0014], ["Ga", 0.8352, 0.6639, 0.9989], ["Ga", 0.8354, 0.1703, 0.0006], ["N", 0.1666, 0.6661, 0.0149], ["N", 0.3348, 0.9997, 0.0141], ["N", 0.1666, 0.167, 0.014], ["N", 0.3356, 0.5015, 0.0148], ["N", 0.5021, 0.8368, 0.0113], ["N", 0.4988, 0.3363, 0.0152], ["N", 0.6712, 0.6714, 0.0123], ["N", 0.8358, 0.0041, 0.0134], ["N", 0.6687, 0.1675, 0.013], ["N", 0.8347, 0.4984, 0.014], ["N", 0.0003, 0.8345, 0.0128], ["N", 0.0025, 0.3335, 0.0134], ["Ga", 0.1668, 0.6667, 0.0552], ["Ga", 0.3341, 0.9996, 0.0545], ["Ga", 0.1666, 0.1666, 0.0548], ["Ga", 0.334, 0.5001, 0.055], ["Ga", 0.501, 0.8348, 0.0535], ["Ga", 0.4998, 0.3342, 0.0552], ["Ga", 0.6676, 0.6676, 0.0537], ["Ga", 0.8335, 0.0003, 0.0544], ["Ga", 0.6665, 0.1663, 0.0542], ["Ga", 0.8333, 0.5, 0.0547], ["Ga", 0.9999, 0.8332, 0.0541], ["Ga", 0.0004, 0.3332, 0.0547], ["N", 0.0, 0.5, 0.068], ["N", 0.1667, 0.8333, 0.068], ["N", 0.0, 0.0, 0.068], ["N", 0.1667, 0.3333, 0.068], ["N", 0.3333, 0.6667, 0.068], ["N", 0.3333, 0.1667, 0.068], ["N", 0.5, 0.5, 0.068], ["N", 0.6667, 0.8333, 0.068], ["N", 0.5, 0.0, 0.068], ["N", 0.6667, 0.3333, 0.068], ["N", 0.8333, 0.6667, 0.068], ["N", 0.8333, 0.1667, 0.068], ["Ga", 0.0, 0.5, 0.1091], ["Ga", 0.1667, 0.8333, 0.1091], ["Ga", 0.0, 0.0, 0.1091], ["Ga", 0.1667, 0.3333, 0.1091], ["Ga", 0.3333, 0.6667, 0.1091], ["Ga", 0.3333, 0.1667, 0.1091], ["Ga", 0.5, 0.5, 0.1091], ["Ga", 0.6667, 0.8333, 0.1091], ["Ga", 0.5, 0.0, 0.1091], ["Ga", 0.6667, 0.3333, 0.1091], ["Ga", 0.8333, 0.6667, 0.1091], ["Ga", 0.8333, 0.1667, 0.1091], ["N", 0.1667, 0.6667, 0.1225], ["N", 0.3333, 1.0, 0.1225], ["N", 0.1667, 0.1667, 0.1225], ["N", 0.3333, 0.5, 0.1225], ["N", 0.5, 0.8333, 0.1225], ["N", 0.5, 0.3333, 0.1225], ["N", 0.6667, 0.6667, 0.1225], ["N", 0.8333, 1.0, 0.1225], ["N", 0.6667, 0.1667, 0.1225], ["N", 0.8333, 0.5, 0.1225], ["N", 0.0, 0.8333, 0.1225], ["N", 1.0, 0.3333, 0.1225], ["Ga", 0.1667, 0.6667, 0.1636], ["Ga", 0.3333, 1.0, 0.1636], ["Ga", 0.1667, 0.1667, 0.1636], ["Ga", 0.3333, 0.5, 0.1636], ["Ga", 0.5, 0.8333, 0.1636], ["Ga", 0.5, 0.3333, 0.1636], ["Ga", 0.6667, 0.6667, 0.1636], ["Ga", 0.8333, 1.0, 0.1636], ["Ga", 0.6667, 0.1667, 0.1636], ["Ga", 0.8333, 0.5, 0.1636], ["Ga", 0.0, 0.8333, 0.1636], ["Ga", 1.0, 0.3333, 0.1636], ["N", 0.0, 0.5, 0.177], ["N", 0.1667, 0.8333, 0.177], ["N", 0.0, 0.0, 0.177], ["N", 0.1667, 0.3333, 0.177], ["N", 0.3333, 0.6667, 0.177], ["N", 0.3333, 0.1667, 0.177], ["N", 0.5, 0.5, 0.177], ["N", 0.6667, 0.8333, 0.177], ["N", 0.5, 0.0, 0.177], ["N", 0.6667, 0.3333, 0.177], ["N", 0.8333, 0.6667, 0.177], ["N", 0.8333, 0.1667, 0.177], ["Ga", 0.0, 0.5, 0.2181], ["Ga", 0.1667, 0.8333, 0.2181], ["Ga", 0.0, 0.0, 0.2181], ["Ga", 0.1667, 0.3333, 0.2181], ["Ga", 0.3333, 0.6667, 0.2181], ["Ga", 0.3333, 0.1667, 0.2181], ["Ga", 0.5, 0.5, 0.2181], ["Ga", 0.6667, 0.8333, 0.2181], ["Ga", 0.5, 0.0, 0.2181], ["Ga", 0.6667, 0.3333, 0.2181], ["Ga", 0.8333, 0.6667, 0.2181], ["Ga", 0.8333, 0.1667, 0.2181], ["N", 0.1667, 0.6667, 0.2315], ["N", 0.3333, 1.0, 0.2315], ["N", 0.1667, 0.1667, 0.2315], ["N", 0.3333, 0.5, 0.2315], ["N", 0.5, 0.8333, 0.2315], ["N", 0.5, 0.3333, 0.2315], ["N", 0.6667, 0.6667, 0.2315], ["N", 0.8333, 1.0, 0.2315], ["N", 0.6667, 0.1667, 0.2315], ["N", 0.8333, 0.5, 0.2315], ["N", 0.0, 0.8333, 0.2315], ["N", 1.0, 0.3333, 0.2315], ["H", 0.3333, 1.0, 0.253], ["H", 0.1667, 0.1667, 0.253], ["H", 0.3333, 0.5, 0.253], ["H", 0.5, 0.8333, 0.253], ["H", 0.6667, 0.6667, 0.253], ["H", 0.6667, 0.1667, 0.253], ["H", 0.8333, 0.5, 0.253], ["H", 0.0, 0.8333, 0.253], ["H", 1.0, 0.3333, 0.253], ["O", 0.0082, 0.1917, 0.8618], ["Ge", 0.4904, 0.4541, 0.8403], ["O", 0.2104, 0.2127, 0.7656], ["O", 0.3747, 0.0699, 0.7414], ["O", 0.8163, 0.5155, 0.6703], ["O", 0.2109, 0.886, 0.7072], ["Ge", 0.2022, 0.8987, 0.7873], ["Ge", 0.3294, 0.8855, 0.7325], ["O", 0.1096, 0.637, 0.6733], ["O", 0.0285, 0.4959, 0.9622], ["O", 0.7711, 0.4751, 0.761], ["O", 0.4524, 0.1361, 0.6851], ["O", 0.264, 0.9175, 0.65], ["O", 0.8167, 0.9397, 0.6843], ["Ge", 0.0201, 0.2301, 0.8242], ["O", 0.2968, 0.6265, 0.9635], ["Ge", 0.6722, 0.1647, 0.6425], ["Mg", 0.5172, 0.4365, 0.9087], ["O", 0.1961, 0.3413, 0.9619], ["O", 0.6529, 0.4918, 0.8287], ["O", 0.6783, 0.6661, 0.6726], ["Ge", 0.8535, 0.0159, 0.9451], ["Ge", 0.5806, 0.1218, 0.7047], ["O", 0.3163, 0.7063, 0.6279], ["O", 0.1605, 0.1914, 0.9043], ["O", 0.5927, 0.5033, 0.7236], ["O", 0.0747, 0.5659, 0.8029], ["O", 0.867, 0.187, 0.9579], ["O", 0.4911, 0.5209, 0.9623], ["O", 0.3406, 0.7151, 0.8196], ["O", 0.9735, 0.8048, 0.6838], ["O", 0.7149, 0.5633, 0.9089], ["O", 0.702, 0.151, 0.6778], ["O", 0.7225, 0.3415, 0.8016], ["Ge", 0.9882, 0.617, 0.8272], ["O", 0.4795, 0.8262, 0.8708], ["Ge", 0.1669, 0.1369, 0.6384], ["O", 0.5472, 0.0129, 0.6271], ["O", 0.6089, 0.1928, 0.8552], ["O", 0.5274, 0.8078, 0.6758], ["Ge", 0.1365, 0.8865, 0.8584], ["O", 0.8316, 0.7536, 0.7337], ["Ge", 0.3374, 0.5031, 0.9481], ["O", 0.4926, 0.6112, 0.8444], ["Mg", 0.1886, 0.1745, 0.9432], ["O", 0.3307, 0.1936, 0.625], ["O", 0.0174, 0.0373, 0.7246], ["O", 0.1955, 0.5857, 0.8725], ["Ge", 0.9086, 0.8862, 0.7064], ["O", 0.4734, 0.2293, 0.9148], ["O", 0.704, 0.8872, 0.9604], ["O", 0.6294, 0.901, 0.8189], ["O", 0.3079, 0.0783, 0.7946], ["O", 0.6729, 0.5514, 0.6188], ["Ge", 0.2764, 0.0109, 0.6803], ["O", 0.5753, 0.7508, 0.7346], ["O", 0.0586, 0.869, 0.7677], ["Ge", 0.4968, 0.7683, 0.8376], ["Ge", 0.2556, 0.1582, 0.82], ["Ge", 0.7244, 0.0368, 0.7948], ["O", 0.2838, 0.5091, 0.7798], ["O", 0.5043, 0.9528, 0.7196], ["Ge", 0.6808, 0.8197, 0.6621], ["O", 0.3337, 0.1625, 0.9638], ["O", 0.3012, 0.7081, 0.72], ["Ge", 0.3087, 0.7546, 0.8839], ["Ge", 0.9343, 0.3508, 0.9379], ["O", 0.8603, 0.6486, 0.9621], ["Ge", 0.663, 0.2772, 0.7644], ["Ge", 0.2182, 0.5453, 0.8106], ["Mg", 0.1268, 0.5178, 0.708], ["O", 0.1805, 0.8135, 0.9635], ["O", 0.9935, 0.5924, 0.7215], ["Ge", 0.1626, 0.3488, 0.7649], ["O", 0.8899, 0.6481, 0.8023], ["Ge", 0.7484, 0.2845, 0.8347], ["O", 0.6699, 0.3116, 0.6296], ["Ge", 0.012, 0.3258, 0.6446], ["Ge", 0.6528, 0.6533, 0.7442], ["Ge", 0.4568, 0.4369, 0.6998], ["Mg", 0.0057, 0.0173, 0.7675], ["Ge", 0.0138, 0.073, 0.8859], ["O", 0.1833, 0.1091, 0.6747], ["O", 0.0359, 0.4724, 0.6272], ["O", 0.2734, 0.8942, 0.8788], ["O", 0.6803, 0.2559, 0.7279], ["Mg", 0.1914, 0.3919, 0.8858], ["O", 0.0143, 0.6928, 0.8609], ["O", 0.8275, 0.9921, 0.7771], ["O", 0.6301, 0.3387, 0.9644], ["O", 0.5155, 0.3071, 0.769], ["Mg", 0.1174, 0.2193, 0.7049], ["O", 0.7016, 0.8475, 0.6269], ["Ge", 0.1895, 0.7352, 0.6428], ["O", 0.362, 0.3372, 0.8163], ["O", 0.306, 0.7427, 0.9203], ["Mg", 0.4472, 0.1747, 0.8748], ["O", 0.1369, 0.2833, 0.6281], ["O", 0.3558, 0.4796, 0.913], ["O", 0.1608, 0.4019, 0.8345], ["O", 0.3743, 0.5375, 0.6975], ["O", 0.6359, 0.107, 0.7764], ["O", 0.0173, 0.6382, 0.9186], ["O", 0.0192, 0.9952, 0.6256], ["O", 0.866, 0.0161, 0.909], ["Mg", 0.9428, 0.6653, 0.7549], ["O", 0.037, 0.3802, 0.9091], ["O", 0.8445, 0.1904, 0.6292], ["Ge", 0.7153, 0.5151, 0.794], ["O", 0.6431, 0.6176, 0.7797], ["Ge", 0.4954, 0.1877, 0.9484], ["O", 0.0613, 0.7234, 0.6193], ["O", 0.1207, 0.3637, 0.7311], ["O", 0.0062, 0.0326, 0.9612], ["O", 0.45, 0.362, 0.871], ["O", 0.0523, 0.3298, 0.6792], ["Ge", 0.1615, 0.679, 0.9427], ["Ge", 0.6741, 0.5213, 0.6554], ["Ge", 0.3595, 0.2122, 0.7503], ["O", 0.0194, 0.2795, 0.7874], ["O", 0.3317, 0.2825, 0.7174], ["O", 0.265, 0.0818, 0.8516], ["O", 0.1448, 0.8296, 0.8217], ["O", 0.0769, 0.1053, 0.8146], ["O", 0.8064, 0.3836, 0.9247], ["O", 0.0084, 0.9219, 0.8729], ["Ge", 0.9642, 0.6428, 0.689], ["O", 0.2811, 0.8234, 0.7675], ["O", 0.8266, 0.1758, 0.8229], ["Mg", 0.9997, 0.5205, 0.8842], ["Ge", 0.4561, 0.7206, 0.7074], ["Ge", 0.832, 0.5592, 0.9309], ["O", 0.8941, 0.4415, 0.8472], ["O", 0.5056, 0.3965, 0.6677], ["O", 0.5107, 0.0454, 0.9596]]}, "structure_after_r2scan": {"lattice_angstrom": [[9.567, 5.524, 0.0], [-9.567, 5.524, 0.0], [0.0, 0.0, 47.632]], "sites_fractional": [["Ga", 0.0048, 0.5047, 0.5905], ["Ga", 0.151, 0.8208, 0.5869], ["Ga", 0.9958, 0.996, 0.5872], ["Ga", 0.1669, 0.3295, 0.5882], ["Ga", 0.3303, 0.6705, 0.5907], ["Ga", 0.3333, 0.165, 0.5875], ["Ga", 0.5165, 0.5038, 0.5888], ["Ga", 0.666, 0.8352, 0.5894], ["Ga", 0.4999, 0.9975, 0.59], ["Ga", 0.6671, 0.3313, 0.5907], ["Ga", 0.8243, 0.6584, 0.5894], ["Ga", 0.8345, 0.1685, 0.5882], ["N", 0.1674, 0.6622, 0.5735], ["N", 0.3279, 0.9925, 0.5769], ["N", 0.1656, 0.1647, 0.5742], ["N", 0.3397, 0.501, 0.5795], ["N", 0.4988, 0.8317, 0.5761], ["N", 0.503, 0.3323, 0.5756], ["N", 0.6683, 0.6729, 0.5739], ["N", 0.8319, 0.0021, 0.5756], ["N", 0.6669, 0.1663, 0.5755], ["N", 0.8339, 0.4969, 0.5768], ["N", 0.9885, 0.8274, 0.5744], ["N", 0.0023, 0.3332, 0.5755], ["Ga", 0.1667, 0.6653, 0.5339], ["Ga", 0.333, 0.9985, 0.5351], ["Ga", 0.1664, 0.1665, 0.5339], ["Ga", 0.3347, 0.5011, 0.5357], ["Ga", 0.4998, 0.833, 0.5352], ["Ga", 0.5012, 0.3335, 0.5346], ["Ga", 0.6675, 0.6683, 0.5339], ["Ga", 0.8327, 0.0003, 0.5346], ["Ga", 0.6667, 0.1669, 0.5348], ["Ga", 0.8339, 0.4995, 0.5353], ["Ga", 0.9978, 0.8321, 0.534], ["Ga", 0.0, 0.3336, 0.5347], ["N", 0.0, 0.5, 0.5211], ["N", 0.1667, 0.8333, 0.5211], ["N", 0.0, 0.0, 0.5211], ["N", 0.1667, 0.3333, 0.5211], ["N", 0.3333, 0.6667, 0.5211], ["N", 0.3333, 0.1667, 0.5211], ["N", 0.5, 0.5, 0.5211], ["N", 0.6667, 0.8333, 0.5211], ["N", 0.5, 0.0, 0.5211], ["N", 0.6667, 0.3333, 0.5211], ["N", 0.8333, 0.6667, 0.5211], ["N", 0.8333, 0.1667, 0.5211], ["Ga", 0.0, 0.5, 0.48], ["Ga", 0.1667, 0.8333, 0.48], ["Ga", 0.0, 0.0, 0.48], ["Ga", 0.1667, 0.3333, 0.48], ["Ga", 0.3333, 0.6667, 0.48], ["Ga", 0.3333, 0.1667, 0.48], ["Ga", 0.5, 0.5, 0.48], ["Ga", 0.6667, 0.8333, 0.48], ["Ga", 0.5, 0.0, 0.48], ["Ga", 0.6667, 0.3333, 0.48], ["Ga", 0.8333, 0.6667, 0.48], ["Ga", 0.8333, 0.1667, 0.48], ["N", 0.1667, 0.6667, 0.4666], ["N", 0.3333, 1.0, 0.4666], ["N", 0.1667, 0.1667, 0.4666], ["N", 0.3333, 0.5, 0.4666], ["N", 0.5, 0.8333, 0.4666], ["N", 0.5, 0.3333, 0.4666], ["N", 0.6667, 0.6667, 0.4666], ["N", 0.8333, 1.0, 0.4666], ["N", 0.6667, 0.1667, 0.4666], ["N", 0.8333, 0.5, 0.4666], ["N", 0.0, 0.8333, 0.4666], ["N", 1.0, 0.3333, 0.4666], ["Ga", 0.1667, 0.6667, 0.4255], ["Ga", 0.3333, 1.0, 0.4255], ["Ga", 0.1667, 0.1667, 0.4255], ["Ga", 0.3333, 0.5, 0.4255], ["Ga", 0.5, 0.8333, 0.4255], ["Ga", 0.5, 0.3333, 0.4255], ["Ga", 0.6667, 0.6667, 0.4255], ["Ga", 0.8333, 1.0, 0.4255], ["Ga", 0.6667, 0.1667, 0.4255], ["Ga", 0.8333, 0.5, 0.4255], ["Ga", 0.0, 0.8333, 0.4255], ["Ga", 1.0, 0.3333, 0.4255], ["N", 0.0, 0.5, 0.412], ["N", 0.1667, 0.8333, 0.412], ["N", 0.0, 0.0, 0.412], ["N", 0.1667, 0.3333, 0.412], ["N", 0.3333, 0.6667, 0.412], ["N", 0.3333, 0.1667, 0.412], ["N", 0.5, 0.5, 0.412], ["N", 0.6667, 0.8333, 0.412], ["N", 0.5, 0.0, 0.412], ["N", 0.6667, 0.3333, 0.412], ["N", 0.8333, 0.6667, 0.412], ["N", 0.8333, 0.1667, 0.412], ["Ga", 0.0, 0.5, 0.3709], ["Ga", 0.1667, 0.8333, 0.3709], ["Ga", 0.0, 0.0, 0.3709], ["Ga", 0.1667, 0.3333, 0.3709], ["Ga", 0.3333, 0.6667, 0.3709], ["Ga", 0.3333, 0.1667, 0.3709], ["Ga", 0.5, 0.5, 0.3709], ["Ga", 0.6667, 0.8333, 0.3709], ["Ga", 0.5, 0.0, 0.3709], ["Ga", 0.6667, 0.3333, 0.3709], ["Ga", 0.8333, 0.6667, 0.3709], ["Ga", 0.8333, 0.1667, 0.3709], ["N", 0.1667, 0.6667, 0.3575], ["N", 0.3333, 1.0, 0.3575], ["N", 0.1667, 0.1667, 0.3575], ["N", 0.3333, 0.5, 0.3575], ["N", 0.5, 0.8333, 0.3575], ["N", 0.5, 0.3333, 0.3575], ["N", 0.6667, 0.6667, 0.3575], ["N", 0.8333, 1.0, 0.3575], ["N", 0.6667, 0.1667, 0.3575], ["N", 0.8333, 0.5, 0.3575], ["N", 0.0, 0.8333, 0.3575], ["N", 1.0, 0.3333, 0.3575], ["H", 0.3333, 1.0, 0.3361], ["H", 0.1667, 0.1667, 0.3361], ["H", 0.3333, 0.5, 0.3361], ["H", 0.5, 0.8333, 0.3361], ["H", 0.6667, 0.6667, 0.3361], ["H", 0.6667, 0.1667, 0.3361], ["H", 0.8333, 0.5, 0.3361], ["H", 0.0, 0.8333, 0.3361], ["H", 1.0, 0.3333, 0.3361], ["Ga", 0.0016, 0.5011, 0.0016], ["Ga", 0.1674, 0.8331, 0.0006], ["Ga", 0.001, 0.0023, 0.0002], ["Ga", 0.1702, 0.3355, 0.0008], ["Ga", 0.3311, 0.6663, 0.0019], ["Ga", 0.3322, 0.1675, 0.0022], ["Ga", 0.5017, 0.5021, 0.0002], ["Ga", 0.6695, 0.8378, 0.9985], ["Ga", 0.4985, 0.0049, 0.9969], ["Ga", 0.6626, 0.3352, 0.001], ["Ga", 0.8343, 0.6642, 0.999], ["Ga", 0.8346, 0.1704, 0.0006], ["N", 0.1653, 0.6662, 0.0149], ["N", 0.3337, 0.0002, 0.0139], ["N", 0.1651, 0.1673, 0.014], ["N", 0.3345, 0.5015, 0.0147], ["N", 0.5008, 0.8376, 0.0114], ["N", 0.4972, 0.3359, 0.0151], ["N", 0.6703, 0.6712, 0.0125], ["N", 0.8352, 0.0045, 0.0133], ["N", 0.6678, 0.1681, 0.0128], ["N", 0.8336, 0.4982, 0.0138], ["N", 0.9997, 0.835, 0.0127], ["N", 0.0017, 0.3336, 0.0134], ["Ga", 0.1665, 0.6668, 0.0552], ["Ga", 0.3339, 0.9998, 0.0544], ["Ga", 0.1664, 0.1667, 0.0548], ["Ga", 0.3338, 0.5, 0.055], ["Ga", 0.5007, 0.835, 0.0535], ["Ga", 0.4995, 0.3341, 0.0551], ["Ga", 0.6674, 0.6675, 0.0538], ["Ga", 0.8336, 0.0005, 0.0544], ["Ga", 0.6664, 0.1665, 0.054], ["Ga", 0.8331, 0.4999, 0.0546], ["Ga", 0.9999, 0.8335, 0.054], ["Ga", 0.0003, 0.3332, 0.0546], ["N", 0.0, 0.5, 0.068], ["N", 0.1667, 0.8333, 0.068], ["N", 0.0, 0.0, 0.068], ["N", 0.1667, 0.3333, 0.068], ["N", 0.3333, 0.6667, 0.068], ["N", 0.3333, 0.1667, 0.068], ["N", 0.5, 0.5, 0.068], ["N", 0.6667, 0.8333, 0.068], ["N", 0.5, 0.0, 0.068], ["N", 0.6667, 0.3333, 0.068], ["N", 0.8333, 0.6667, 0.068], ["N", 0.8333, 0.1667, 0.068], ["Ga", 0.0, 0.5, 0.1091], ["Ga", 0.1667, 0.8333, 0.1091], ["Ga", 0.0, 0.0, 0.1091], ["Ga", 0.1667, 0.3333, 0.1091], ["Ga", 0.3333, 0.6667, 0.1091], ["Ga", 0.3333, 0.1667, 0.1091], ["Ga", 0.5, 0.5, 0.1091], ["Ga", 0.6667, 0.8333, 0.1091], ["Ga", 0.5, 0.0, 0.1091], ["Ga", 0.6667, 0.3333, 0.1091], ["Ga", 0.8333, 0.6667, 0.1091], ["Ga", 0.8333, 0.1667, 0.1091], ["N", 0.1667, 0.6667, 0.1225], ["N", 0.3333, 1.0, 0.1225], ["N", 0.1667, 0.1667, 0.1225], ["N", 0.3333, 0.5, 0.1225], ["N", 0.5, 0.8333, 0.1225], ["N", 0.5, 0.3333, 0.1225], ["N", 0.6667, 0.6667, 0.1225], ["N", 0.8333, 1.0, 0.1225], ["N", 0.6667, 0.1667, 0.1225], ["N", 0.8333, 0.5, 0.1225], ["N", 0.0, 0.8333, 0.1225], ["N", 1.0, 0.3333, 0.1225], ["Ga", 0.1667, 0.6667, 0.1636], ["Ga", 0.3333, 1.0, 0.1636], ["Ga", 0.1667, 0.1667, 0.1636], ["Ga", 0.3333, 0.5, 0.1636], ["Ga", 0.5, 0.8333, 0.1636], ["Ga", 0.5, 0.3333, 0.1636], ["Ga", 0.6667, 0.6667, 0.1636], ["Ga", 0.8333, 1.0, 0.1636], ["Ga", 0.6667, 0.1667, 0.1636], ["Ga", 0.8333, 0.5, 0.1636], ["Ga", 0.0, 0.8333, 0.1636], ["Ga", 1.0, 0.3333, 0.1636], ["N", 0.0, 0.5, 0.177], ["N", 0.1667, 0.8333, 0.177], ["N", 0.0, 0.0, 0.177], ["N", 0.1667, 0.3333, 0.177], ["N", 0.3333, 0.6667, 0.177], ["N", 0.3333, 0.1667, 0.177], ["N", 0.5, 0.5, 0.177], ["N", 0.6667, 0.8333, 0.177], ["N", 0.5, 0.0, 0.177], ["N", 0.6667, 0.3333, 0.177], ["N", 0.8333, 0.6667, 0.177], ["N", 0.8333, 0.1667, 0.177], ["Ga", 0.0, 0.5, 0.2181], ["Ga", 0.1667, 0.8333, 0.2181], ["Ga", 0.0, 0.0, 0.2181], ["Ga", 0.1667, 0.3333, 0.2181], ["Ga", 0.3333, 0.6667, 0.2181], ["Ga", 0.3333, 0.1667, 0.2181], ["Ga", 0.5, 0.5, 0.2181], ["Ga", 0.6667, 0.8333, 0.2181], ["Ga", 0.5, 0.0, 0.2181], ["Ga", 0.6667, 0.3333, 0.2181], ["Ga", 0.8333, 0.6667, 0.2181], ["Ga", 0.8333, 0.1667, 0.2181], ["N", 0.1667, 0.6667, 0.2315], ["N", 0.3333, 1.0, 0.2315], ["N", 0.1667, 0.1667, 0.2315], ["N", 0.3333, 0.5, 0.2315], ["N", 0.5, 0.8333, 0.2315], ["N", 0.5, 0.3333, 0.2315], ["N", 0.6667, 0.6667, 0.2315], ["N", 0.8333, 1.0, 0.2315], ["N", 0.6667, 0.1667, 0.2315], ["N", 0.8333, 0.5, 0.2315], ["N", 0.0, 0.8333, 0.2315], ["N", 1.0, 0.3333, 0.2315], ["H", 0.3333, 1.0, 0.253], ["H", 0.1667, 0.1667, 0.253], ["H", 0.3333, 0.5, 0.253], ["H", 0.5, 0.8333, 0.253], ["H", 0.6667, 0.6667, 0.253], ["H", 0.6667, 0.1667, 0.253], ["H", 0.8333, 0.5, 0.253], ["H", 0.0, 0.8333, 0.253], ["H", 1.0, 0.3333, 0.253], ["O", 0.9506, 0.1464, 0.8596], ["Ge", 0.474, 0.4542, 0.8393], ["O", 0.1974, 0.2109, 0.7652], ["O", 0.3499, 0.0625, 0.7395], ["O", 0.8082, 0.515, 0.6702], ["O", 0.1975, 0.8748, 0.7057], ["Ge", 0.1861, 0.8926, 0.7873], ["Ge", 0.3142, 0.88, 0.7321], ["O", 0.0964, 0.6304, 0.6732], ["O", 0.0251, 0.4939, 0.962], ["O", 0.7614, 0.4693, 0.7623], ["O", 0.4415, 0.1243, 0.6829], ["O", 0.2464, 0.9066, 0.6486], ["O", 0.8059, 0.9368, 0.684], ["Ge", 0.0025, 0.2171, 0.8249], ["O", 0.2941, 0.6277, 0.9637], ["Ge", 0.6671, 0.1633, 0.643], ["Mg", 0.514, 0.4416, 0.9085], ["O", 0.1932, 0.3413, 0.9617], ["O", 0.6458, 0.5225, 0.8298], ["O", 0.6616, 0.6601, 0.6725], ["Ge", 0.848, 0.0131, 0.9454], ["Ge", 0.5681, 0.1175, 0.7045], ["O", 0.3095, 0.7039, 0.6278], ["O", 0.1456, 0.193, 0.9019], ["O", 0.5838, 0.5015, 0.7233], ["O", 0.0658, 0.5455, 0.8077], ["O", 0.8628, 0.1855, 0.9578], ["O", 0.4887, 0.5222, 0.9624], ["O", 0.3206, 0.7246, 0.8209], ["O", 0.9611, 0.8024, 0.6829], ["O", 0.7113, 0.5635, 0.9088], ["O", 0.6949, 0.1499, 0.6784], ["O", 0.6814, 0.3345, 0.8041], ["Ge", 0.9798, 0.6094, 0.8284], ["O", 0.4746, 0.8135, 0.8714], ["Ge", 0.1615, 0.132, 0.6385], ["O", 0.5437, 0.0118, 0.6273], ["O", 0.5936, 0.1886, 0.8568], ["O", 0.5173, 0.8072, 0.6758], ["Ge", 0.1289, 0.8815, 0.8585], ["O", 0.8215, 0.7522, 0.7328], ["Ge", 0.3348, 0.5046, 0.9485], ["O", 0.4326, 0.5892, 0.8369], ["Mg", 0.1848, 0.177, 0.9412], ["O", 0.3254, 0.1894, 0.625], ["O", 0.0072, 0.0365, 0.7245], ["O", 0.1878, 0.5811, 0.8713], ["Ge", 0.9002, 0.8862, 0.706], ["O", 0.4626, 0.2329, 0.9149], ["O", 0.699, 0.885, 0.9609], ["O", 0.6137, 0.9031, 0.8177], ["O", 0.2971, 0.0711, 0.7942], ["O", 0.6673, 0.5494, 0.619], ["Ge", 0.2646, 0.001, 0.6792], ["O", 0.5621, 0.7459, 0.7346], ["O", 0.0421, 0.8655, 0.7681], ["Ge", 0.4815, 0.7715, 0.8362], ["Ge", 0.2454, 0.1507, 0.8197], ["Ge", 0.7124, 0.041, 0.7938], ["O", 0.2754, 0.5033, 0.7851], ["O", 0.4914, 0.95, 0.72], ["Ge", 0.6695, 0.8163, 0.6621], ["O", 0.3264, 0.1627, 0.9635], ["O", 0.2902, 0.7039, 0.7199], ["Ge", 0.3019, 0.7497, 0.8833], ["Ge", 0.9296, 0.3488, 0.9376], ["O", 0.8556, 0.6494, 0.9621], ["Ge", 0.6457, 0.2786, 0.7639], ["Ge", 0.218, 0.5405, 0.8173], ["Mg", 0.1156, 0.5167, 0.709], ["O", 0.1784, 0.8132, 0.9632], ["O", 0.9815, 0.5912, 0.7217], ["Ge", 0.1557, 0.352, 0.7675], ["O", 0.8844, 0.6378, 0.8025], ["Ge", 0.7297, 0.2806, 0.8354], ["O", 0.6672, 0.3103, 0.6295], ["Ge", 0.0089, 0.3234, 0.6451], ["Ge", 0.6438, 0.652, 0.7436], ["Ge", 0.4483, 0.4354, 0.6993], ["Mg", 0.9929, 0.0171, 0.7678], ["Ge", 0.997, 0.0638, 0.8851], ["O", 0.1737, 0.1008, 0.6745], ["O", 0.0382, 0.4707, 0.6273], ["O", 0.2691, 0.8896, 0.878], ["O", 0.6587, 0.256, 0.7271], ["Mg", 0.1912, 0.3955, 0.8859], ["O", 0.0081, 0.6881, 0.8617], ["O", 0.8127, 0.9918, 0.7763], ["O", 0.6238, 0.3397, 0.9642], ["O", 0.4976, 0.3046, 0.7673], ["Mg", 0.1079, 0.2237, 0.707], ["O", 0.6935, 0.8439, 0.627], ["Ge", 0.1763, 0.7235, 0.6423], ["O", 0.3588, 0.3273, 0.8154], ["O", 0.297, 0.7336, 0.9196], ["Mg", 0.4343, 0.1793, 0.875], ["O", 0.132, 0.2788, 0.6286], ["O", 0.351, 0.4804, 0.9134], ["O", 0.1469, 0.3802, 0.8386], ["O", 0.3658, 0.5355, 0.6963], ["O", 0.6265, 0.1124, 0.775], ["O", 0.0117, 0.6364, 0.9187], ["O", 0.0144, 0.9914, 0.6252], ["O", 0.8547, 0.0075, 0.9095], ["Mg", 0.9298, 0.6623, 0.7551], ["O", 0.0307, 0.3789, 0.9085], ["O", 0.841, 0.1902, 0.6297], ["Ge", 0.7055, 0.5148, 0.7956], ["O", 0.6416, 0.6197, 0.7791], ["Ge", 0.4887, 0.1891, 0.9483], ["O", 0.0495, 0.7102, 0.6179], ["O", 0.1157, 0.3707, 0.7335], ["O", 0.0041, 0.0342, 0.9608], ["O", 0.4372, 0.369, 0.871], ["O", 0.0462, 0.3293, 0.6801], ["Ge", 0.1556, 0.6763, 0.9427], ["Ge", 0.665, 0.5187, 0.6556], ["Ge", 0.3427, 0.2077, 0.7491], ["O", 0.008, 0.271, 0.7887], ["O", 0.3191, 0.2822, 0.7165], ["O", 0.2548, 0.0775, 0.8517], ["O", 0.13, 0.8249, 0.8217], ["O", 0.0675, 0.0985, 0.8145], ["O", 0.8009, 0.3821, 0.9252], ["O", 0.0034, 0.9151, 0.8748], ["Ge", 0.9547, 0.6425, 0.6891], ["O", 0.2609, 0.8154, 0.7667], ["O", 0.8088, 0.1795, 0.8213], ["Mg", 0.9901, 0.5163, 0.8843], ["Ge", 0.4447, 0.7169, 0.7071], ["Ge", 0.8267, 0.5582, 0.9311], ["O", 0.8734, 0.4365, 0.8485], ["O", 0.4983, 0.3907, 0.6678], ["O", 0.5053, 0.047, 0.9593]]}, "definitions": "The barrier for holes is the channel's valence edge less the insulator's, and that for electrons is the insulator's conduction edge less the channel's. By our own rule, the glass's valence edge passes over one filled level for every 20 anions, which in oxides usually puts it 0.2 to 0.7 eV under the highest, and with nitrogen can put it further. Its conduction edge passes over up to as many empty levels that are spread over fewer than ten atoms.", "run_times": ["r²SCAN and HSE06 on the channel's crystal (4 atoms): 11 s on 16 vCPUs (Intel Xeon).", "melt, quench and vibrations of the glass with PET-MAD, 6 runs (112 atoms): 919 to 2,977 s each on 4 vCPUs (AMD EPYC, Intel Xeon).", "r²SCAN relaxation of the glass in the DFT code, 6 runs (112 atoms): 230 to 579 s each on 16 vCPUs (AMD EPYC, Intel Xeon).", "levels of the glass in the DFT code, once with HSE06 and twice with dielectric-dependent PBE0, 6 runs (112 atoms): 541 to 1,096 s each on 16 vCPUs (Intel Xeon).", "melt and quench of the insulator on the channel with PET-MAD, 10 runs (303 atoms): 1,066 to 5,552 s each on 16 vCPUs (AMD EPYC, Intel Xeon).", "r²SCAN relaxation of the stack in the DFT code, 10 runs (393 atoms): 546 to 1,120 s each on 16 vCPUs (Intel Xeon)."]}